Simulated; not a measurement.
{"formula": "BaCaAg2Bi2", "space_group": "P-3m1", "property": "orbital make-up of the electronic states", "method": {"name": "r²SCAN+rVV10, with Löwdin's projections of the states", "program": "our DFT code", "known_error": "In our tests on 61 crystals, our DFT code and VASP agreed within 0.05 eV on a centre and 1 point on a share nine times in ten, but another choice of orbitals often changes a share by 10 to 60% of itself, and typically moves a centre by 0.1 eV, or by 0.3 for an early metal's d and 0.7 for a metal's p."}, "notes": ["Our DFT code projects the states on free atoms' orbitals, made orthogonal by Löwdin's method, and our own script averages over energy, so counts and shares are approximate.", "A shell's centre is the mean energy of the middle 80% of its filled states, over all its element's atoms, and its marks are the means around their 10% and 90% points. Its count includes its share of the bonds, so a formally empty shell has one too.", "Energies are from the Fermi level, and states are counted down to −12 eV, or −17 for Ba 5p, Bi 6s and Bi 6p. A shell may have gaps between its marks, so its centre is a mean and needn't be a level. Weight in a distant band can pull a mark far out, and the centre too.", "Densities of states are of both spins, and are converged to about 5%, except beside narrow peaks and in dips. Those at the Fermi level are averaged over about 0.1 eV, so beside a steep edge they take in its tail.", "The rest of the states lies in shells that aren't named, such as most elements' outer s, or in no orbital, as between the atoms. Most metals' empty p shells aren't projected on, so their neighbours' counts and shares take in part of that weight.", "The empty d shells of Ba and Ca are projected on for the shares, and not for the counts.", "The d shells of Ba and Ca are wide enough to take in part of the neighbours' states, so their weight at the Fermi level can be too high.", "These states are calculated without spin–orbit coupling, which would split Ba 5p and Bi 6p."], "caution": "The crystal's structure or ground state is in some doubt; see the notes after the results.", "values": {"filled_shells": {"Ba 5p": {"electrons_per_atom": 6.0, "centre_eV": -14.41, "lower_mark_eV": -14.5, "upper_mark_eV": -14.0}, "Ag 4d": {"electrons_per_atom": 9.9, "centre_eV": -5.36, "lower_mark_eV": -5.8, "upper_mark_eV": -4.7}, "Bi 6s": {"electrons_per_atom": 1.8, "centre_eV": -11.31, "lower_mark_eV": -11.6, "upper_mark_eV": -8.6}, "Bi 6p": {"electrons_per_atom": 4.6, "centre_eV": -2.59, "lower_mark_eV": -5.3, "upper_mark_eV": -1.2}}, "states_at_the_fermi_level_per_eV_per_atom": 0.016, "mean_states_per_eV_per_atom_in_ranges_from_the_fermi_level": {"−1.5 to 0 eV": 0.28, "−0.3 to 0 eV": 0.013, "0 to 0.3 eV": 0.061, "0 to 1.5 eV": 0.45}, "shares_at_the_fermi_level_percent": {"Bi 6p": 26, "Ba 5d": 17, "Ca 3d": 17, "Ag 4d": 5, "Bi 6s": 5, "the rest": 30}, "states_at_the_fermi_level_per_eV_per_atom_of_its_element": {"Ba 5d": 0.017, "Ca 3d": 0.016, "Ag 4d": 0.003, "Bi 6s": 0.003, "Bi 6p": 0.013}}, "structure": {"cell": {"a": 4.893, "c": 8.452}, "sites": [["Ba", "1a", 0, 0, 0], ["Ca", "1b", 0, 0, 0.5], ["Ag", "2d", "1/3", "2/3", 0.316], ["Bi", "2d", "1/3", "2/3", 0.736]], "relaxed_in": "r²SCAN+rVV10", "starting_structure": "a calculated one from the Alexandria database"}, "ground_state": {"method": "r²SCAN+rVV10", "program": "our DFT code", "energy_above_hull_meV_per_atom": 2, "magnetic_order": "none"}, "notes_on_the_results": {"notes": ["Within 1.5 eV of the Fermi level the density of states, per eV and atom and averaged over about 0.1 eV, is highest (0.88) at +1.00 eV. Within 1.5 eV of the Fermi level it is lowest (0.008) at −0.05 eV.", "The remaining notes are on the crystal's structure and ground state.", "The ground state's bands, in r²SCAN+rVV10, touch or overlap only slightly, and that functional can close a real gap.", "Spin–orbit coupling takes the ground state's density of states at the Fermi level from 0.02 to 0.04 per eV per atom."]}, "run_times": {"this_property": ["Our DFT code, r²SCAN+rVV10 single point with density of states, 2 runs (6 atoms, 405 k-points, 2,048-point k-mesh for the density of states): 16 to 21 s each on 16 vCPUs (AMD EPYC).", "Of these, the runs added for the analysis of the shells (methods run: r²SCAN+rVV10) used 5.6 vCPU-minutes.", "Of these, the runs added for the analysis of the Fermi level (methods run: r²SCAN+rVV10) used 4.3 vCPU-minutes.", "A calculation may also rest on runs that weren't added for it."]}}